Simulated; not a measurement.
{"step": "TaF* + H* → Ta* + HF*", "face": "TaSi₂(10-12)", "about": "Part of a network of reactions for the thermal atomic layer deposition of TaSi2 on itself. The slab was cut from the crystal at rev-vdW-DF2's lattice (a = 4.800, c = 6.586 Å), and is 7.6 Å thick, with its lowest 52% of atoms held and Si outermost. In rev-vdW-DF2 it had the lowest surface energy of 24 endings of 6 low-index faces that aren't polar, each in its smallest cell, at chemical potentials midway between those of the film's equilibria with its two neighbouring solids. In rev-vdW-DF2's tests of this slab with Cl, CO and an adatom, a finer k-mesh than the energies' moved an energy of adsorption by up to 0.009 eV (0.6%), a wider cell (where the site was the same) by 0.01 eV (0.7%), and more held layers by 0.06 eV (3.8%), where the percentages are of those energies' mean size.", "method": "Plane-wave PAW DFT in our DFT code. rev-vdW-DF2 made the structures and vibrations, from starts that learned potentials proposed, and r²SCAN+rVV10, optB88-vdW and RPBE are single points on those structures. optB88-vdW is close kin to rev-vdW-DF2, so their agreement shows little, and RPBE has no dispersion, so it binds large fragments too weakly. A star marks what is adsorbed. Each fragment is alone in its cell on a clean face, where a film that grows is crowded and rough. Energies are electronic, with no zero-point energy unless they say so. The slab is Ta27Si60, with its lowest 45 atoms held, in a cell of 1.53 nm² by 22.5 Å, with a dipole correction. Its k-mesh is 2×2 shifted for structures and 3×3 shifted for energies, which are extrapolated from a Gaussian smearing of 0.2 eV. Each energy had a search for lower electronic states. rev-vdW-DF2's also tested for a magnet, and the other methods have spin only where it found one. Wavenumbers are with the slab held still, so by the reduced mass the stretch of a bond to one of its atoms is too low, by up to about half where that atom is much the lighter. Reactants and products are each at their lowest found, and apart, from runs that aren't among those timed here. Atoms count as bonded within 1.22 times the sum of their covalent radii plus 0.1 Å, and hollows of different stacking aren't told apart.", "search": "The learned potential PET-MAD began 18 scans and 40 guesses with the bonds half made, and refined the lowest. Another learned potential climbed from 32 copies of the lowest tops. DFT tried 1 of the lowest paths, and a lower one may exist. Moves between sites and conformers are taken to be faster than the step. One calculator jumped between all these structures, which is the likely cause of any warning on its trajectory's energy.", "known_errors": ["Against 15 barriers of small molecules on Ru, Rh, Ir and NiAl, derived from measurements (three are those of functionals that match molecular beams, one of them RPBE), the mean absolute error was 0.41 eV (46% of the mean size) in rev-vdW-DF2, 0.50 (55%) in r²SCAN+rVV10, 0.35 (39%) in optB88-vdW and 0.16 (18%) in RPBE. On average rev-vdW-DF2 put the 7 from the gas 0.56 eV (77%) too low, the 5 splittings on the surface 0.29 eV (31%) too low and the 3 recombinations 0.28 eV (22%) too high. In rev-vdW-DF2, 29 differences between them of over 0.2 eV (0.87 on average) were 58% off, and 86% had the right sign. So rev-vdW-DF2 missed our pass mark (0.2 eV and 25%, with differences under 50% off and 85% right in sign). RPBE met it. Trends between faces are barely tested. No measured case had a halogen, a precursor or a large ligand, or was on Mo or a silicide.", "In all 26 whole reactions that were checked against tabulated enthalpies (of metal halides, carbonyls and RuO₄), all four methods put the way from the gaseous precursor to the film too far uphill, by a mean 1.6 to 1.9 eV a molecule (47% to 57% of the mean size). Their spread doesn't show this error, and how it's shared among the steps is unknown.", "A random 162 steps were searched again on PET-MAD alone, about three times as hard and from another seed. In rev-vdW-DF2 its top was over 0.1 eV lower (about 14% of a typical barrier) in 24, and that much higher in 11. Only 10 of the lower ones were converged saddles that lead to the products, and those were at most 0.5 eV lower.", "As a test of the program alone, VASP made r²SCAN+rVV10 single points on the same structures for 1099 steps of smaller fragments without spin. Its barriers differed from our DFT code's by a mean 0.004 eV (0.6% of their mean size), and by at most 0.03."], "outcome": "On the lowest proposed path DFT couldn't converge this step's saddle, so the barrier is only an estimate, which may be too high or too low. The top is no stationary point: DFT relaxed it with its reacting coordinates held where PET-MAD's path was highest, and with springs on any other bond within the adsorbate that was about to part. ", "reaction_energy_eV": {"rev-vdW-DF2": 2.67, "r²SCAN+rVV10": 2.93, "optB88-vdW": 2.69, "RPBE": 2.54, "range": "0.39 eV, 14% of their mean size (0.26 eV without RPBE)", "signs": "agree"}, "in_rev-vdW-DF2": {"apart": {"TaF*": "Ta to 5 Si and 2 Ta", "H*": "H to 1 Si and 1 Ta", "Ta*": "Ta to 5 Si and 2 Ta", "HF*": "no bond to the slab"}, "at_the_top": {"bonds_to_the_slab_Å": {"Ta1–Si(s)": [2.45, 2.53, 2.61, 2.65, 2.7], "Ta1–Ta(s)": [3.01, 3.17]}, "own_bonds_Å": {"F2–H3": 0.94}, "bader_charge_e": 0.59, "bader_charges_e": {"Ta1": 0.65, "F2": -0.73, "H3": 0.67}, "work_function_eV": {"clean": 4.94, "with_it": 4.79}, "d_band_centre_of_the_bonded_atoms_when_clean_eV": 0.62, "largest_move_of_a_slab_atom_Å": 0.29, "wavenumbers_cm-1": "30i 33 70 88 91 134 159 287 3672", "structure_Å": "Ta1 0.00 0.00 0.75; F2 2.38 -2.23 2.39; H3 2.95 -2.61 1.74; Si(s) -0.15 0.18 -1.69; Ta(s) 0.62 2.72 -0.76; Ta(s) -2.53 -0.72 -0.72; Si(s) 1.68 -1.36 -0.71; Si(s) 2.36 0.97 0.02; Si(s) -0.75 -2.48 0.00; Si(s) -1.78 1.70 0.14"}}, "notes": ["In rev-vdW-DF2, r²SCAN+rVV10, optB88-vdW, RPBE the top lies below the reactants or the products, so the barrier is only the rise to the higher of those."], "run_times": ["a search for a fragment's poses with the learned potential PET-MAD (89 atoms): 149 s on 16 vCPUs (AMD EPYC).", "a search for a step's saddles with the learned potential PET-MAD (90 atoms): 1,449 s on 16 vCPUs (AMD EPYC).", "rev-vdW-DF2 search for a saddle and its ends in our DFT code, with the learned potential PET-MAD choosing the steps (90 atoms): 415 s on 16 vCPUs (AMD EPYC).", "rev-vdW-DF2 relaxation of a slab in our DFT code (87 atoms): 36 s on 16 vCPUs (AMD EPYC).", "rev-vdW-DF2 single point on a slab in our DFT code, with a search for lower electronic states, 3 runs (87 to 90 atoms): 24 to 279 s each on 16 vCPUs (AMD EPYC).", "r²SCAN+rVV10 single point on a slab in our DFT code, with a search for lower electronic states, 2 runs (87 to 90 atoms): 109 to 151 s each on 16 vCPUs (AMD EPYC).", "optB88-vdW single point on a slab in our DFT code, with a search for lower electronic states, 2 runs (87 to 90 atoms): 45 to 87 s each on 16 vCPUs (AMD EPYC).", "RPBE single point on a slab in our DFT code, with a search for lower electronic states, 2 runs (87 to 90 atoms): 39 to 121 s each on 16 vCPUs (AMD EPYC, Intel Xeon).", "searches for saddles and their ends with a learned potential, and not DFT (90 atoms): 62 s on one shared H100.", "rev-vdW-DF2 force constants of an adsorbate by finite differences in our DFT code (90 atoms): 364 s on 16 vCPUs (AMD EPYC)."]}